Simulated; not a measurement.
{"formula": "Y2Al", "space_group": "Pnma", "property": "orbital make-up of the electronic states", "method": {"name": "r²SCAN, with Löwdin's projections of the states", "program": "our DFT code", "known_error": "In our tests on 61 crystals, our DFT code and VASP agreed within 0.05 eV on a centre and 1 point on a share nine times in ten, but another choice of orbitals often changes a share by 10 to 60% of itself, and typically moves a centre by 0.1 eV, or by 0.3 for an early metal's d and 0.7 for a metal's p."}, "notes": ["Our DFT code projects the states on free atoms' orbitals, made orthogonal by Löwdin's method, and our own script averages over energy, so counts and shares are approximate.", "A shell's centre is the mean energy of the middle 80% of its filled states, over all its element's atoms, and its marks are the means around their 10% and 90% points. Its count includes its share of the bonds, so a formally empty shell has one too.", "Energies are from the Fermi level, and states are counted down to −17 eV. A shell may have gaps between its marks, so its centre is a mean and needn't be a level. Weight in a distant band can pull a mark far out, and the centre too.", "Densities of states are of both spins, and are converged to about 5%, except beside narrow peaks and in dips. Those at the Fermi level are averaged over about 0.1 eV, so beside a steep edge they take in its tail.", "The rest of the states lies in shells that aren't named, such as most elements' outer s, or in no orbital, as between the atoms. Most metals' empty p shells aren't projected on, so their neighbours' counts and shares take in part of that weight.", "The d shell of Y is wide enough to take in part of the neighbours' states, so its weight in the filled states and at the Fermi level can be too high."], "structure": {"cell": {"a": 6.618, "b": 5.105, "c": 9.498}, "sites": [["Y", "4c", 0.0282, 0.25, 0.207], ["Y", "4c", 0.1871, 0.25, 0.5723], ["Al", "4c", 0.2106, 0.25, 0.8947]], "relaxed_in": "r²SCAN", "starting_structure": "a calculated one from the Materials Project"}, "values": {"filled_shells": {"Y 4d": {"electrons_per_atom": 2.0, "centre_eV": -1.46, "lower_mark_eV": -4.1, "upper_mark_eV": -0.2}, "Al 3p": {"electrons_per_atom": 2.5, "centre_eV": -1.72, "lower_mark_eV": -3.2, "upper_mark_eV": -0.7}}, "states_at_the_fermi_level_per_eV_per_atom": 0.78, "mean_states_per_eV_per_atom_in_ranges_from_the_fermi_level": {"−1.5 to 0 eV": 0.82, "−0.3 to 0 eV": 0.81, "0 to 0.3 eV": 1.04, "0 to 1.5 eV": 0.99}, "shares_at_the_fermi_level_percent": {"Y 4d": 79, "Al 3p": 13, "the rest": 9}, "states_at_the_fermi_level_per_eV_per_atom_of_its_element": {"Y 4d": 0.93, "Al 3p": 0.3}}, "ground_state": {"method": "r²SCAN", "program": "our DFT code", "energy_above_hull_meV_per_atom": 0, "magnetic_order": "none"}, "notes_on_the_results": {"notes": ["Within 1.5 eV of the Fermi level the density of states, per eV and atom and averaged over about 0.1 eV, is highest (1.38) at +1.15 eV. It stays above half of that from −0.33 to +1.33 eV. Within 1.5 eV of the Fermi level it is lowest (0.34) at −0.50 eV."]}, "run_times": {"this_property": ["Our DFT code, r²SCAN single point with density of states (12 atoms, 168 k-points, 910-point k-mesh for the density of states): 19 s on 16 vCPUs (AMD EPYC)."]}}